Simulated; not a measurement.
{"formula": "Na2Ta4O11", "space_group": "R-3c", "property": "relaxed structure and ground state", "method": {"name": "revPBE+D3", "program": "dft", "in_general": "The crystal is relaxed with density functional theory in a plane-wave PAW code, using revPBE+D3, with spin. That is revPBE, a GGA functional, with the D3(BJ) correction for dispersion forces. DFT starts from a learned potential's guess (PET-MAD or PET-OMat) where that lies near the starting structure, and from the starting structure too where the guess goes far. A few collinear magnetic orders are tried wherever a moment survives, and the relaxation keeps the starting symmetry unless such an order lowers it. All this is at 0 K, for perfectly ordered crystals, without zero-point energy, spin–orbit coupling or a Hubbard U."}, "structure": {"cell": {"a": 6.229, "c": 36.747}, "sites": [["Na", "12c", 0, 0, 0.168], ["Ta", "6b", 0, 0, 0], ["Ta", "18e", 0.3643, 0, 0.25], ["O", "12c", 0, 0, 0.0944], ["O", "18e", 0.7517, 0, 0.25], ["O", "36f", 0.0288, 0.2782, 0.5304]], "relaxed_in": "revPBE+D3", "starting_structure": "a measured one from the Crystallography Open Database", "before_relaxation": {"space_group": "R-3c", "cell": {"a": 6.198, "c": 36.56}, "sites": [["Na", "12c", 0, 0, 0.1676], ["Ta", "6b", 0, 0, 0], ["Ta", "18e", 0.3661, 0, 0.25], ["O", "12c", 0, 0, 0.0939], ["O", "18e", 0.75, 0, 0.25], ["O", "36f", 0.0327, 0.2723, 0.5309]]}}, "values": {"volume_Å3_per_atom": 12.11, "density_g_per_cm3": 7.63, "formation_energy_eV_per_atom": -2.663, "band_gap_eV": 3.61, "least_direct_gap_eV": 3.68, "magnetic_order": "none"}, "measured": ["Measured at 293 K: a = 6.198 Å and c = 36.560 Å (Revue de Chimie Minerale 22, 817, 1985; COD 1518102). The relaxed volume is 1.5% larger. In the measured cell, the relaxed fractional coordinates put every atom within 0.06 Å of its measured place."], "notes_on_the_results": {"notes": ["Relaxed Na₂Ta₄O₁₁: space group R-3c, 34 atoms in the primitive cell, 12.11 Å³ per atom, 7.63 g/cm³", "Neighbours: Na has 7 O (3 at 2.49, 3 at 2.67 and 1 at 2.70 Å). Ta1 has 6 O at 1.99 Å [TaO₆ octahedron]. Ta2 has 7 O (6 at 1.97 to 2.03 and 1 at 2.41 Å) [TaO₇ pentagonal bipyramid]. O1 has 3 Ta at 2.03 Å and 1 Na at 2.70 Å. O2 has 3 Ta (2 at 2.01 and 1 at 2.41 Å, the nearest two 156° apart). O3 has 2 Ta at 1.97 and 1.99 Å (134° apart) and 2 Na at 2.49 and 2.67 Å. The shortest Ta–Ta distance is 3.44 Å, Na–Ta 3.60 Å and Na–Na 3.60 Å.", "Formation energy: −2.663 eV per atom, from bcc Na (space group Im-3m), bcc Ta (space group Im-3m) and O₂ molecules.", "Magnetism: no moments survive from a start with parallel spins.", "Band gap (revPBE+D3): 3.61 eV, indirect, from Γ to the zone-boundary point k = (0, 0.5, 1). The least direct gap is 3.68 eV, at the zone-boundary point k = (0, 0.5, 1). Here k is in the reciprocal axes of the conventional cell."]}, "run_times": {"this_calculation": ["The learned potential PET-MAD, first guess at the structure, which DFT may not use (34 atoms): 15 s on 4 vCPUs (AMD EPYC).", "revPBE+D3 single point, 2 runs (34 atoms): 18 s (100 k-points) and 21 s (32 k-points, spin-polarised) on 4 vCPUs (Intel Xeon).", "revPBE+D3 relaxation (34 atoms, 32 k-points, 7 steps): 11 s on 16 vCPUs (AMD EPYC).", "revPBE+D3 single point with band energies (34 atoms, 32 k-points, bands at 39 k-points): 8 s on 16 vCPUs (AMD EPYC).", "revPBE+D3 single point with band energies, 2 runs (34 atoms, 32 k-points): 15 s (bands at 11 k-points) and 22 s (bands at 21 k-points) on 4 vCPUs (Intel Xeon).", "s-dftd3, D3 dispersion energies at several volumes (34 atoms): 1 s on 4 vCPUs (Intel Xeon).", "Together these used 11 vCPU-minutes."]}}